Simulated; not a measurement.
{"formula": "Rb2VCl5", "space_group": "Fmm2", "property": "Bader charges", "method": {"name": "r²SCAN+U+rVV10 (U = 1 eV on V), with Bader's analysis of the density", "program": "our DFT code", "known_error": "In our tests on over 100 crystals, our DFT code's and VASP's mean charges of an element differed by 0.01 e in the median, and by about 0.3 e at most, in perchlorates, where our DFT code's match a calculation with all the electrons."}, "notes": ["Sites are numbered by element in the order of the structure's list, and are given only where an element's atoms differ by 0.05 e or more.", "A Bader charge is not an oxidation state: in a salt it's usually smaller, and in an alloy it also counts how the atoms share the space.", "Our own script averages the atoms' charges, and gives any maximum of the density on a bond between two like atoms of a non-metal or metalloid to those atoms.", "The remaining notes are on the crystal's structure and ground state.", "In our tests on five chlorides and bromides, the gap in r²SCAN with a U was up to 1.5 eV too narrow.", "r²SCAN+U+rVV10 can choose the wrong magnetic order, or give one to a crystal that really has none."], "caution": "The crystal's structure or ground state is in some doubt; see the notes after the results.", "values": {"mean_charges_e": {"Rb": 0.88, "V": 1.73, "Cl": -0.7}, "charges_of_unlike_sites_e": {"Cl1": -0.6, "Cl2": -0.75, "Cl3": -0.69}, "mean_basin_volumes_Å3": {"Rb": 28.1, "V": 10.4, "Cl": 32.5}}, "structure": {"cell": {"a": 10.192, "b": 10.597, "c": 9.04}, "sites": [["Rb", "8b", 0.25, 0.25, 0], ["V", "4a", 0, 0, 0.2107], ["Cl", "4a", 0, 0, 0.9664], ["Cl", "8c", 0, 0.2268, 0.2378], ["Cl", "8d", 0.2167, 0, 0.2811]], "relaxed_in": "r²SCAN+U+rVV10 (U = 1 eV on V)", "starting_structure": "a calculated one from the Alexandria database"}, "ground_state": {"method": "r²SCAN+U+rVV10", "program": "our DFT code", "energy_above_hull_meV_per_atom": 69, "magnetic_order": "antiferromagnetic"}, "notes_on_the_results": {"notes": ["The basins leave out 6% of the cell, where the density is under 0.001 electrons per bohr³.", "The remaining notes are on the crystal's structure and ground state.", "The crystal's relaxation moved far from the starting structure."]}, "run_times": {"this_property": ["Our DFT code, r²SCAN+U+rVV10 single point with Bader charges (16 atoms, 96 k-points, spin-polarised): 44 s on 16 vCPUs (Intel Xeon)."]}}